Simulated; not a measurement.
{"material": "amorphous SiO₂/largely crystalline HfO₂ with an oxide layer of 50% Al and 50% Tm", "family": "dipole layers between amorphous silica and largely crystalline hafnia", "design": {"dopant": "Tm", "codopant": "Al", "share": 50}, "added_cations_1e14_per_cm2": {"Al": 3.63, "Tm": 3.63}, "method": "Learned potentials made this structure. NEP89 quenched the two films, and PET-MAD relaxed them, and then, with every mass set to 25 u, melted the middle of the stack at 5000 K, held it at 3200 K for 4.5 ps, cooled it to 1400 K in 9 ps and then to 100 K, and relaxed it. r²SCAN in our DFT code at 500 eV (PAW, Γ point, dipole correction) then relaxed it for up to 12 steps, towards 0.12 eV/Å. Atoms tagged 0 stayed where the potentials put them, and those tagged 2 moved as one body. The undoped stacks' and crystalline oxides' values were calculated beforehand in our DFT code, with the same PAW files. A threshold shift is the vacuum step of a blank, which is the same stack with a layer of HfO₂, less this stack's. The learned potential is poor for open 4f shells, so it melted Lu in place of Tm, and only the DFT relaxation tells the two apart. There Tm is trivalent, with its 4f electrons held in the core, so their levels are left out of the gap.", "check_against_measurements": "This method missed its check: for six elements, differences between mean shifts were 0.32 V off, where 0.25 was allowed and predicting no change gives 0.44. That supports a large change's direction, and not its size. The other quantities are unchecked. Measured with Al alone, in other stacks: +40 mV for each 10¹⁴/cm² (Suarez-Segovia et al., IEEE Electron Device Letters), and +0.12 V for 0.56 nm of its oxide (Zheng et al., IEEE Transactions on Electron Devices, 2022). No measured shift was compared for Tm.", "limits": "There is no silicon channel, gate metal or fixed charge, and the layer was put at the interface by hand. The potentials have no explicit long-range electrostatics. PET-MAD's energies favour large dipoles more than r²SCAN's do, so it probably exaggerates differences between layers. The slab's free faces can set its gap. The melt's height is fixed by an assumed volume for each oxide, which the added thickness mostly repeats.", "note": "This is one small glass. Its step scatters from glass to glass by 0.6 to 1.2 V, depending on the layer, so only the mean of many is a prediction. A state's shares are as our DFT code divides it among the atoms, and another division would give other shares.", "caution": "Some of these results are doubtful; see the notes after them.", "zero_of_the_shifts": "The blank only adds HfO₂ to HfO₂, which should shift nothing, yet its vacuum step lies 0.26 ± 0.05 V from that of the stack with no layer, for an unknown cause. So the zero of these shifts is unsure by about that much, and those from the blank were mostly more negative than the measured ones. This layer's mean shift is negative from the blank and positive from the stack with no layer, so the calculation doesn't show which way it moves a threshold.", "threshold_shift_of_all_cells_V": {"mean": -0.088, "standard_error": 0.086, "cells": 127, "mean_from_the_stack_with_no_layer": 0.173}, "r2SCAN": {"vacuum_step_hafnia_less_silica_eV": -1.529, "slab_gap_eV": 3.882, "highest_filled_state_shares": {"O": 0.94, "Si": 0.03, "Hf": 0.01, "Al": 0.01, "Tm": 0.01}, "lowest_empty_state_shares": {"O": 0.4, "Si": 0.0, "Hf": 0.6, "Al": 0.0, "Tm": 0.0}, "threshold_shift_V": -0.06, "largest_force_left_eV_per_angstrom": 0.102, "dopants": {"Al": {"effective_coordination_number": 4.32, "oxygen_bond_angstrom": 1.797, "share_of_its_oxygens_on_Si": 0.56, "share_of_its_oxygens_on_Hf": 0.38}, "Tm": {"effective_coordination_number": 5.41, "oxygen_bond_angstrom": 2.22, "share_of_its_oxygens_on_Si": 0.27, "share_of_its_oxygens_on_Hf": 0.77}}, "Si_O_Si_bridges": 42, "oxygens_on_one_Si": 12, "O_O_bonds": 0}, "structure_from_the_learned_potentials": {"cell_angstrom": [10.5, 10.5, 29.0], "elements": "O Si O O Si O O O O O O O Si Si O O Si Si O O Si O O O O O O Si Si O Si Si O Si Si Si O Si O O O Si Si O O O O O Si Si O O Si Si O O O O O O Si O O O O Si O O O O Si O O O O Hf O O Hf O O O O O O O Hf O O O O O O Hf O O O O Hf O O O Hf Hf O O Hf Hf O O O O O O O O Hf O Hf O Hf Hf O Hf O Hf O Hf O Hf Hf O Hf O O Hf O Hf Hf O O Hf O Hf O O Al Al O Al O O Tm O O O Tm Tm Al Tm O O O O", "tags": "11101010001001110000010010011111101100010101111100010010000101001011001012222211221111222121212211221211112221111112122212222121211121212221121111111111111111111111", "positions_angstrom": [[1.688, 5.945, 9.51], [8.298, 9.764, 16.41], [10.062, 1.879, 11.002], [10.174, 3.996, 5.302], [5.802, 2.13, 11.688], [6.128, 1.006, 5.78], [5.558, 1.796, 10.133], [4.032, 7.667, 8.404], [0.287, 7.834, 7.618], [8.171, 8.088, 7.968], [4.965, 0.896, 12.481], [9.475, 1.37, 5.694], [5.433, 10.312, 6.674], [2.703, 4.634, 9.46], [0.546, 6.772, 11.704], [10.172, 8.191, 9.842], [9.619, 8.668, 8.368], [2.504, 10.096, 6.936], [2.319, 4.42, 5.681], [2.261, 8.677, 6.134], [0.765, 8.012, 6.074], [7.074, 6.971, 10.138], [1.303, 0.606, 6.563], [10.314, 9.224, 5.463], [8.549, 6.149, 12.298], [5.412, 8.695, 6.357], [7.575, 3.194, 5.604], [1.004, 7.236, 10.269], [4.041, 9.937, 11.997], [3.903, 4.974, 10.508], [7.108, 6.774, 11.784], [8.594, 1.23, 11.261], [10.002, 4.206, 9.941], [4.936, 7.294, 7.099], [4.436, 4.956, 12.053], [0.466, 3.249, 10.83], [6.409, 2.52, 7.906], [6.594, 1.3, 8.968], [6.242, 6.45, 7.546], [1.859, 3.29, 9.909], [8.523, 5.543, 8.526], [10.004, 6.629, 12.922], [10.264, 0.127, 6.347], [7.969, 0.943, 9.749], [0.806, 3.786, 12.254], [9.826, 10.274, 16.034], [5.781, 5.895, 12.184], [7.062, 8.126, 12.704], [9.132, 2.937, 6.011], [0.816, 5.0, 5.934], [6.099, 10.469, 8.157], [0.295, 5.72, 13.949], [6.217, 2.586, 6.281], [9.75, 4.507, 8.4], [6.238, 6.364, 18.6], [9.269, 3.171, 7.615], [0.504, 5.069, 7.532], [4.152, 6.164, 6.223], [0.719, 6.55, 5.37], [2.306, 8.177, 10.451], [3.755, 4.588, 6.454], [3.252, 5.268, 13.1], [2.544, 9.824, 8.528], [3.454, 4.271, 8.017], [9.832, 8.188, 13.601], [7.463, 6.754, 8.539], [4.304, 9.691, 10.408], [5.01, 3.401, 12.281], [3.888, 0.28, 6.534], [4.923, 3.544, 5.955], [3.375, 8.786, 9.427], [9.679, 10.195, 7.81], [4.162, 4.308, 16.304], [2.748, 2.393, 21.678], [0.022, 2.384, 21.872], [4.152, 7.634, 22.168], [2.78, 0.636, 23.629], [8.032, 0.636, 23.629], [0.094, 4.097, 18.404], [3.317, 9.451, 18.034], [0.016, 5.881, 21.877], [8.026, 4.135, 23.643], [1.424, 4.07, 19.892], [6.61, 1.063, 19.728], [7.564, 9.448, 14.966], [3.148, 9.088, 14.987], [9.399, 4.131, 22.168], [2.776, 4.133, 23.638], [0.341, 0.63, 23.687], [1.261, 7.583, 16.157], [2.739, 5.879, 21.681], [1.598, 2.742, 17.659], [7.989, 5.879, 21.682], [7.914, 5.732, 19.485], [7.999, 2.395, 21.682], [0.022, 9.379, 21.869], [5.218, 9.742, 16.683], [3.795, 7.688, 20.0], [1.49, 2.384, 23.26], [8.029, 7.632, 23.633], [4.602, 7.133, 16.11], [5.587, 7.639, 23.698], [4.867, 7.821, 18.082], [0.377, 0.809, 17.662], [1.448, 0.867, 19.464], [1.214, 7.51, 19.708], [4.152, 4.135, 22.167], [6.741, 2.387, 23.265], [5.268, 9.384, 21.876], [9.257, 4.088, 20.067], [9.181, 0.546, 20.021], [4.202, 2.148, 17.957], [8.84, 7.621, 19.912], [3.971, 4.158, 19.969], [2.508, 2.759, 13.974], [0.337, 7.632, 23.693], [2.928, 2.82, 16.0], [5.592, 0.635, 23.69], [9.404, 7.63, 22.165], [5.585, 4.135, 23.696], [8.046, 9.456, 19.373], [4.158, 0.637, 22.164], [2.777, 7.632, 23.635], [6.736, 5.884, 23.268], [5.273, 2.388, 21.875], [8.133, 2.294, 19.55], [5.265, 5.887, 21.882], [2.123, 9.363, 19.656], [2.746, 9.382, 21.68], [2.436, 5.927, 19.663], [2.713, 6.089, 16.24], [1.318, 5.637, 17.838], [1.488, 9.38, 23.26], [0.373, 9.468, 18.437], [7.998, 9.382, 21.68], [2.767, 2.404, 19.529], [0.334, 4.131, 23.694], [9.409, 0.631, 22.162], [6.739, 9.384, 23.262], [3.916, 0.615, 20.046], [8.454, 8.464, 17.42], [1.485, 5.879, 23.264], [6.984, 3.866, 18.982], [5.277, 0.404, 18.494], [6.088, 9.076, 19.152], [9.217, 5.592, 17.997], [8.338, 9.156, 13.31], [1.652, 4.485, 13.599], [1.808, 0.503, 16.279], [3.478, 10.237, 16.235], [8.713, 10.462, 12.239], [2.676, 0.111, 12.609], [5.129, 4.424, 18.184], [4.543, 8.703, 12.804], [4.039, 1.194, 15.222], [3.664, 6.11, 18.09], [5.318, 8.544, 14.688], [10.413, 7.441, 17.868], [3.464, 1.398, 13.542], [1.052, 9.199, 14.859], [1.808, 4.505, 15.455], [7.657, 0.268, 17.551], [7.4, 2.17, 11.958], [9.532, 2.381, 17.992]]}, "structure_after_r2SCAN": {"cell_angstrom": [10.5, 10.5, 29.0], "elements": "O Si O O Si O O O O O O O Si Si O O Si Si O O Si O O O O O O Si Si O Si Si O Si Si Si O Si O O O Si Si O O O O O Si Si O O Si Si O O O O O O Si O O O O Si O O O O Si O O O O Hf O O Hf O O O O O O O Hf O O O O O O Hf O O O O Hf O O O Hf Hf O O Hf Hf O O O O O O O O Hf O Hf O Hf Hf O Hf O Hf O Hf O Hf Hf O Hf O O Hf O Hf Hf O O Hf O Hf O O Al Al O Al O O Tm O O O Tm Tm Al Tm O O O O", "tags": "11101010001001110000010010011111101100010101111100010010000101001011001012222211221111222121212211221211112221111112122212222121211121212221121111111111111111111111", "positions_angstrom": [[1.768, 5.922, 9.469], [8.652, 9.687, 16.171], [10.108, 1.804, 10.918], [10.174, 3.996, 5.302], [5.882, 2.011, 11.699], [6.128, 1.006, 5.78], [5.591, 1.81, 10.138], [4.032, 7.667, 8.404], [0.287, 7.834, 7.618], [8.171, 8.088, 7.968], [5.06, 0.702, 12.378], [9.475, 1.37, 5.694], [5.433, 10.312, 6.674], [2.726, 4.579, 9.463], [0.638, 6.597, 11.647], [10.184, 8.134, 9.84], [9.619, 8.668, 8.368], [2.504, 10.096, 6.936], [2.319, 4.42, 5.681], [2.261, 8.677, 6.134], [0.765, 8.012, 6.074], [7.079, 6.915, 10.139], [1.303, 0.606, 6.563], [10.314, 9.224, 5.463], [8.633, 5.974, 12.228], [5.412, 8.695, 6.357], [7.575, 3.194, 5.604], [1.036, 7.182, 10.236], [4.158, 9.741, 11.893], [3.879, 4.82, 10.604], [7.19, 6.62, 11.754], [8.663, 1.124, 11.181], [10.018, 4.18, 9.938], [4.936, 7.294, 7.099], [4.506, 4.811, 12.112], [0.503, 3.17, 10.745], [6.409, 2.52, 7.906], [6.594, 1.3, 8.968], [6.242, 6.45, 7.546], [1.857, 3.222, 9.791], [8.523, 5.543, 8.526], [10.1, 6.43, 12.864], [10.264, 0.127, 6.347], [7.987, 0.921, 9.692], [0.925, 3.648, 12.166], [10.172, 10.185, 15.782], [5.876, 5.728, 12.184], [7.223, 7.97, 12.683], [9.132, 2.937, 6.011], [0.816, 5.0, 5.934], [6.099, 10.469, 8.157], [0.329, 5.471, 13.889], [6.217, 2.586, 6.281], [9.75, 4.507, 8.4], [6.632, 6.144, 18.249], [9.269, 3.171, 7.615], [0.504, 5.069, 7.532], [4.152, 6.164, 6.223], [0.719, 6.55, 5.37], [2.304, 8.169, 10.444], [3.755, 4.588, 6.454], [3.364, 5.155, 13.229], [2.544, 9.824, 8.528], [3.454, 4.271, 8.017], [10.003, 8.004, 13.487], [7.463, 6.754, 8.539], [4.358, 9.667, 10.296], [5.083, 3.253, 12.35], [3.888, 0.28, 6.534], [4.923, 3.544, 5.955], [3.362, 8.768, 9.397], [9.679, 10.195, 7.81], [4.446, 4.118, 15.959], [3.165, 2.185, 21.356], [0.439, 2.177, 21.55], [4.569, 7.427, 21.846], [3.197, 0.428, 23.307], [8.449, 0.429, 23.307], [0.48, 3.923, 18.094], [3.727, 9.268, 17.752], [0.433, 5.674, 21.555], [8.443, 3.928, 23.322], [1.812, 3.884, 19.598], [7.047, 0.76, 19.532], [7.863, 9.392, 14.77], [3.536, 8.957, 14.767], [9.816, 3.924, 21.846], [3.193, 3.926, 23.316], [0.758, 0.422, 23.366], [1.659, 7.386, 15.804], [3.156, 5.671, 21.359], [1.966, 2.508, 17.46], [8.406, 5.672, 21.36], [8.295, 5.526, 19.163], [8.416, 2.188, 21.36], [0.439, 9.172, 21.547], [5.608, 9.581, 16.402], [4.21, 7.466, 19.676], [1.906, 2.176, 22.938], [8.446, 7.425, 23.311], [4.985, 6.928, 15.787], [6.004, 7.432, 23.376], [5.256, 7.612, 17.766], [0.747, 0.624, 17.444], [1.853, 0.649, 19.226], [1.612, 7.311, 19.424], [4.569, 3.928, 21.846], [7.158, 2.18, 22.943], [5.685, 9.176, 21.554], [9.643, 3.883, 19.745], [9.629, 0.346, 19.671], [4.589, 1.959, 17.658], [9.217, 7.412, 19.597], [4.381, 3.961, 19.64], [2.606, 2.527, 13.815], [0.754, 7.425, 23.371], [3.208, 2.611, 15.797], [6.009, 0.428, 23.368], [9.821, 7.423, 21.843], [6.002, 3.928, 23.375], [8.4, 9.273, 19.12], [4.575, 0.43, 21.842], [3.194, 7.425, 23.313], [7.153, 5.677, 22.946], [5.69, 2.18, 21.553], [8.507, 2.075, 19.217], [5.682, 5.68, 21.56], [2.524, 9.155, 19.353], [3.163, 9.175, 21.358], [2.834, 5.731, 19.343], [3.082, 5.858, 15.892], [1.698, 5.481, 17.566], [1.905, 9.172, 22.938], [0.833, 9.252, 18.107], [8.415, 9.175, 21.359], [3.165, 2.201, 19.244], [0.751, 3.924, 23.372], [9.826, 0.424, 21.841], [7.156, 9.177, 22.94], [4.339, 0.431, 19.745], [8.845, 8.378, 17.155], [1.902, 5.672, 22.942], [7.361, 3.636, 18.66], [5.714, 0.218, 18.211], [6.465, 8.858, 18.836], [9.587, 5.408, 17.687], [8.566, 9.007, 13.16], [1.713, 4.266, 13.562], [2.171, 0.315, 16.048], [3.856, 10.079, 16.028], [8.848, 10.287, 12.046], [2.785, -0.15, 12.58], [5.513, 4.221, 17.816], [4.724, 8.447, 12.538], [4.347, 1.058, 15.007], [4.046, 5.909, 17.745], [5.646, 8.398, 14.42], [10.804, 7.254, 17.551], [3.595, 1.197, 13.41], [1.451, 9.091, 14.577], [1.957, 4.248, 15.372], [7.978, 0.179, 17.308], [7.478, 2.003, 11.974], [9.912, 2.211, 17.684]]}, "notes_on_the_results": {"known_limit": "Where our DFT code holds a lanthanide's 4f shell in the core, it uses pslibrary's PAW files with an added f projector. That projector was set by agreement with VASP, so a repeat in VASP isn't wholly independent. "}, "run_times": ["melt and quench of 2 cells with the learned potential PET-MAD, 64 runs (164 atoms): 3,037 to 5,929 s each on 4 vCPUs (AMD EPYC, Intel Xeon).", "r²SCAN relaxation in our DFT code, 127 runs (164 atoms): 94 to 840 s each on 16 vCPUs (AMD EPYC, Intel Xeon).", "HSE06 single point in our DFT code, 4 runs (164 atoms): 530 to 1,198 s each on 16 vCPUs (AMD EPYC, Intel Xeon)."]}